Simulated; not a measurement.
{"title": "Infrared bands before and after a step. Further dissociation, on bare amorphous InGaZnO₄: first AlMe₃ monomer dissociates at its bond to Me; and in this step the fragment gives Me to the face", "sort": "further dissociation", "process": "Steps of this sort occur in chemical vapour and atomic layer deposition. These molecules and this surface are one of many combinations that were calculated for comparison, and need not be a working process.", "equation": "AlMe₂* → AlMe* + Me*", "notation": "A star marks what is bound to the surface. Me is methyl.", "surface": "bare amorphous InGaZnO₄, carrying the product of AlMe₃ → AlMe₂* + Me*. Its Al atom is bonded to two O of the face's own", "molecules": ["AlMe₃, trimethylaluminium (TMA)"], "series": [{"series": "on several surfaces: first AlMe₃ monomer dissociates at its bond to Me; and in this step the fragment gives Me to the face", "what_changes": "the surface", "here": "bare amorphous InGaZnO₄"}, {"series": "on bare amorphous InGaZnO₄: AlMe₃ monomer loses one Me after another, the first as it arrives from the gas", "what_changes": "the number of ligands already lost", "here": 1}], "method": {"structures": "The slab was cut from a glass that the learned potential PET-MAD-S 1.6 quenched from the melt, and that r²SCAN+rVV10 relaxed to zero stress. Its lower part is held, and carries three split water molecules. That potential placed the water, and annealed the slab, and r²SCAN+rVV10 then chose among several forms. This is one patch of 1.2 nm² of one glass, whose sites differ from each other and from other patches'. A learned potential (or in a few steps a rule) proposed the step's product, and r²SCAN+rVV10 in our DFT code relaxed it and the surface before the step. Lower forms may exist. The periodic cell is 10.83 by 10.76 Å at 88°, with about 10 Å of vacuum along z. For this record each method relaxed all but the 49 held atoms again, in that same cell, by our quasi-Newton optimiser on VASP's forces, to 0.015 eV/Å unless a doubt says otherwise.", "dft": "Plane-wave PAW DFT in VASP 6.6.1, with a cutoff of 520 eV, the Γ point alone, Gaussian smearing of 0.01 eV, a dipole correction, and no spin unless a note says so. A value is r²SCAN+rVV10's unless it names another method.", "vibrations": "Each method's force constants are from central differences of its forces, at ±0.03 Å, or ±0.015 Å for an H on C, N, O, F or another H. Only the atoms whose positions are listed move: the added and the reacting groups, some other groups whose bond to H the step stretches, shortens or turns, and some of the atoms that hold them. The others are held in place, and atoms that a translation of the slab relates share their constants.", "bands": "A band gathers nearby modes with one assignment, and gives their summed intensity and their mean wavenumber, weighted by the intensities of r²SCAN+rVV10's modes. Another method's modes, and those with every moving H replaced by D, are matched by overlap, and left out where that is poor. Modes under 300 cm⁻¹ aren't given, nor the slab's own, nor most that are dark because like groups move out of phase. A band's coupling is the kinetic energy that the held neighbours would have as free masses, as a share of its own. It's stated from 4%, where the band is less sure, and the band is left out from 8%, or from 30% for a ligand's own motion. Some that are given still lie among the slab's own phonons, and would mix with them.", "assignments": "Our code makes the assignments, by each bond's share of the potential energy and the bends' kinetic energies. Shares are rough for bends, and for bonds in a ring or a bridge, so a name with a share under half is unsure too. “On” lists a group's bonded neighbours, and a dash says nothing of a bond's order. Symmetric and antisymmetric compare a bridge's bonds to like atoms, and otherwise the like bonds of the atom that is named first. A skeletal bend changes the directions of the named atom's bonds to heavy atoms. Its share is scaled down above 1100 cm⁻¹, where such motion is mostly recoil. A force constant is the Cartesian one between the bond's two atoms, along the bond, and not a valence one.", "intensities": "An intensity is the usual double-harmonic one, per mole of cells, for only the named directions of the field. The normal one is from the slope of the whole cell's dipole, so it includes the slab's screening, and is that for a field in the vacuum. The in-plane one sums both directions, from PBEsol's Born charges by perturbation theory, with no dipole correction. These are rough on so few k-points, and what their sum misses zero by is taken off the slab's own heavy atoms. ", "anharmonicity": "“With anharmonicity” is an estimate for stretches of H, which takes each bond as a Morse oscillator whose exponent is from DFT's forces at ±0.06 Å, with one exponent for all of a carbon's H. It's rough for hydrogen-bonded groups."}, "known_errors": ["Against 27 measured bands of groups on oxides and nitrides, mostly as powders or films, r²SCAN+rVV10's wavenumbers (with anharmonicity for stretches of H, and otherwise harmonic) are a median 1.5% off, or 27 cm⁻¹, with 11 too high. 25 are within 6%, and the worst is 9% off. Of 24 differences of 20 cm⁻¹ or more between like bands, 19 have the right sign, and their median error is 60%. 2 more measured bands couldn't be matched with a calculated one. 1 hadn't finished, and couldn't turn the verdict. That missed our marks, which were a median of 2.5%, nine in ten within 6%, four signs in five, and differences to 50%.", "Intensities weren't checked on surfaces. In 21 measured bands of 8 small gases, r²SCAN+rVV10's are a median 18% off, and lie between 0.7 and 1.6 times the measured ones, which are themselves unsure by 10 to 20%.", "On 10 structures, letting one more shell of atoms move moved the bands above 1200 cm⁻¹ by a median of under 0.1% (at most 0.9%), and moved or split the lower ones by a median 0.7% (at most 7.4%). The former's intensities of over 10 km/mol changed by a median of under 1% (at most 87%).", "On 10 structures, a cutoff of 800 eV with finer grids (or on a metal a finer k-mesh and semicore shells) moved the bands above 1200 cm⁻¹ by a median 0.4% (at most 0.9%), and moved or split the lower ones by a median 0.2% (at most 2.1%). The former's intensities of over 10 km/mol changed by a median 3% (at most 25%).", "Wavenumbers are unscaled, and are for this one structure at rest, with its periodic images moving in phase. Overtones, Fermi resonances, line widths, temperature, other conformers and sites, and coupling to groups that are held are all left out."], "before_the_step": {"moving_atoms": "AlGa₂Zn₃C₃H₉O₃", "modes_given": "30 of 63", "bands": [{"assignment": "antisymmetric C–H stretch of CH₃ on Ga", "at": "C95", "modes": 2, "harmonic_per_cm": {"r²SCAN+rVV10": 3121, "rev-vdW-DF2": 3042, "PBEsol": 3064}, "range_per_cm": [3113, 3131], "with_anharmonicity_per_cm": 2993, "harmonic_with_D_per_cm": 2309, "normal_intensity_km_per_mol": {"r²SCAN+rVV10": 0.6, "rev-vdW-DF2": 0.5, "PBEsol": 0.1}, "bond_Å": {"r²SCAN+rVV10": 1.092, "rev-vdW-DF2": 1.1, "PBEsol": 1.101}, "force_constant_eV_per_Å2": 30.7}, {"assignment": "antisymmetric C–H stretch of CH₃ on Al", "at": "C99 C103", "modes": 4, "harmonic_per_cm": {"r²SCAN+rVV10": 3061, "rev-vdW-DF2": 2978, "PBEsol": 3009}, "range_per_cm": [3028, 3071], "by_field_per_cm": {"normal": 3065, "in_plane": 3060}, "with_anharmonicity_per_cm": 2931, "harmonic_with_D_per_cm": 2261, "normal_intensity_km_per_mol": {"r²SCAN+rVV10": 12, "rev-vdW-DF2": 12, "PBEsol": 4.4}, "bond_Å": {"r²SCAN+rVV10": 1.098, "rev-vdW-DF2": 1.106, "PBEsol": 1.107}, "force_constant_eV_per_Å2": 29.3}, {"assignment": "symmetric C–H stretch of CH₃ on Ga", "at": "C95", "modes": 1, "harmonic_per_cm": {"r²SCAN+rVV10": 3026, "rev-vdW-DF2": 2952, "PBEsol": 2967}, "with_anharmonicity_per_cm": 2898, "harmonic_with_D_per_cm": 2170, "normal_intensity_km_per_mol": {"r²SCAN+rVV10": 1.3, "rev-vdW-DF2": 1.3, "PBEsol": 0.7}, "bond_Å": {"r²SCAN+rVV10": 1.092, "rev-vdW-DF2": 1.1, "PBEsol": 1.101}, "force_constant_eV_per_Å2": 30.7}, {"assignment": "symmetric C–H stretch of CH₃ on Al", "at": "C99", "modes": 1, "harmonic_per_cm": {"r²SCAN+rVV10": 2989, "rev-vdW-DF2": 2913, "PBEsol": 2934}, "with_anharmonicity_per_cm": 2860, "harmonic_with_D_per_cm": 2148, "normal_intensity_km_per_mol": {"r²SCAN+rVV10": 3.5, "rev-vdW-DF2": 5.9, "PBEsol": 4.4}, "bond_Å": {"r²SCAN+rVV10": 1.097, "rev-vdW-DF2": 1.105, "PBEsol": 1.105}, "force_constant_eV_per_Å2": 29.4}, {"assignment": "symmetric C–H stretch of CH₃ on Al", "at": "C103", "modes": 1, "harmonic_per_cm": {"r²SCAN+rVV10": 2945, "rev-vdW-DF2": 2874, "PBEsol": 2884}, "with_anharmonicity_per_cm": 2813, "harmonic_with_D_per_cm": 2114, "normal_intensity_km_per_mol": {"r²SCAN+rVV10": 4.4, "rev-vdW-DF2": 3.7, "PBEsol": 4.2}, "bond_Å": {"r²SCAN+rVV10": 1.101, "rev-vdW-DF2": 1.109, "PBEsol": 1.11}, "force_constant_eV_per_Å2": 28.5}, {"assignment": "antisymmetric deformation of CH₃ on Ga", "at": "C95", "mixed_with": "antisymmetric deformation of CH₃ on Al (19%)", "modes": 2, "harmonic_per_cm": {"r²SCAN+rVV10": 1441, "rev-vdW-DF2": 1400, "PBEsol": 1378}, "harmonic_with_D_per_cm": 1041, "normal_intensity_km_per_mol": {"r²SCAN+rVV10": 2.6, "rev-vdW-DF2": 2.7, "PBEsol": 0.4}}, {"assignment": "antisymmetric deformation of CH₃ on Al", "at": "C99 C103", "modes": 4, "harmonic_per_cm": {"r²SCAN+rVV10": 1439, "rev-vdW-DF2": 1397, "PBEsol": 1373}, "range_per_cm": [1433, 1445], "harmonic_with_D_per_cm": 1040, "normal_intensity_km_per_mol": {"r²SCAN+rVV10": 3.6, "rev-vdW-DF2": 3.9, "PBEsol": 6.2}, "in_plane_intensity_km_per_mol": {"PBEsol": 22}}, {"assignment": "umbrella of CH₃ on Ga", "at": "C95", "modes": 1, "harmonic_per_cm": {"r²SCAN+rVV10": 1223, "rev-vdW-DF2": 1190, "PBEsol": 1171}, "harmonic_with_D_per_cm": 950, "normal_intensity_km_per_mol": {"r²SCAN+rVV10": 1.5, "rev-vdW-DF2": 0.2, "PBEsol": 1.5}, "in_plane_intensity_km_per_mol": {"PBEsol": 0.0}}, {"assignment": "umbrella of CH₃ on Al", "at": "C99", "modes": 1, "harmonic_per_cm": {"r²SCAN+rVV10": 1211, "rev-vdW-DF2": 1176, "PBEsol": 1150}, "harmonic_with_D_per_cm": 952, "normal_intensity_km_per_mol": {"r²SCAN+rVV10": 5.0, "rev-vdW-DF2": 0.0, "PBEsol": 0.6}}, {"assignment": "umbrella of CH₃ on Al", "at": "C103", "modes": 1, "harmonic_per_cm": {"r²SCAN+rVV10": 1151, "rev-vdW-DF2": 1137, "PBEsol": 1094}, "harmonic_with_D_per_cm": 896, "normal_intensity_km_per_mol": {"r²SCAN+rVV10": 0.3, "rev-vdW-DF2": 0.3, "PBEsol": 0.6}, "in_plane_intensity_km_per_mol": {"PBEsol": 130}}, {"assignment": "Al–O stretch of O on Al, Ga and Zn", "at": "O66", "share_percent": 43, "mixed_with": "Ga–O stretch of O on Al, Ga and Zn (35%); skeletal bend at Zn on five O (16%)", "modes": 1, "harmonic_per_cm": {"r²SCAN+rVV10": 887, "rev-vdW-DF2": 837, "PBEsol": 850}, "harmonic_with_D_per_cm": 886, "normal_intensity_km_per_mol": {"r²SCAN+rVV10": 42, "rev-vdW-DF2": 32, "PBEsol": 33}, "in_plane_intensity_km_per_mol": {"PBEsol": 410}, "bond_Å": {"r²SCAN+rVV10": 1.765, "rev-vdW-DF2": 1.788, "PBEsol": 1.78}, "force_constant_eV_per_Å2": 14.7}, {"assignment": "rock of CH₃ on Ga", "at": "C95", "share_percent": 73, "mixed_with": "rock of CH₃ on Al (18%)", "modes": 2, "harmonic_per_cm": {"r²SCAN+rVV10": 750, "rev-vdW-DF2": 736, "PBEsol": 725}, "range_per_cm": [744, 757], "harmonic_with_D_per_cm": 573, "normal_intensity_km_per_mol": {"r²SCAN+rVV10": 8.1, "rev-vdW-DF2": 1.5, "PBEsol": 2.1}, "in_plane_intensity_km_per_mol": {"PBEsol": 99}}, {"assignment": "rock of CH₃ on Al", "at": "C103", "share_percent": 49, "mixed_with": "rock of CH₃ on Ga (37%)", "modes": 1, "harmonic_per_cm": {"r²SCAN+rVV10": 743, "rev-vdW-DF2": 713, "PBEsol": 716}, "normal_intensity_km_per_mol": {"r²SCAN+rVV10": 3.7, "rev-vdW-DF2": 8.3, "PBEsol": 5.4}, "in_plane_intensity_km_per_mol": {"PBEsol": 110}}, {"assignment": "rock of CH₃ on Al", "at": "C99 C103", "share_percent": 74, "modes": 1, "harmonic_per_cm": {"r²SCAN+rVV10": 680, "rev-vdW-DF2": 665, "PBEsol": 659}, "harmonic_with_D_per_cm": 563, "normal_intensity_km_per_mol": {"r²SCAN+rVV10": 21, "rev-vdW-DF2": 18, "PBEsol": 15}, "in_plane_intensity_km_per_mol": {"PBEsol": 510}}, {"assignment": "antisymmetric Al–C stretch of CH₃ on Al", "at": "C99 C103", "share_percent": 46, "mixed_with": "skeletal bend at Al on two C and two O (16%)", "modes": 1, "harmonic_per_cm": {"r²SCAN+rVV10": 674, "rev-vdW-DF2": 654, "PBEsol": 653}, "normal_intensity_km_per_mol": {"r²SCAN+rVV10": 0.3, "rev-vdW-DF2": 0.2, "PBEsol": 1.7}, "in_plane_intensity_km_per_mol": {"PBEsol": 230}, "bond_Å": {"r²SCAN+rVV10": 1.971, "rev-vdW-DF2": 1.981, "PBEsol": 1.976}, "force_constant_eV_per_Å2": 11.0}, {"assignment": "Al–O stretch of O on Al and three Zn", "at": "O61", "share_percent": 33, "mixed_with": "motion of the slab's own bonds (47%)", "modes": 1, "harmonic_per_cm": {"r²SCAN+rVV10": 669, "rev-vdW-DF2": 642, "PBEsol": 656}, "harmonic_with_D_per_cm": 671, "normal_intensity_km_per_mol": {"r²SCAN+rVV10": 2.1, "rev-vdW-DF2": 1.7, "PBEsol": 2.2}, "in_plane_intensity_km_per_mol": {"PBEsol": 430}, "bond_Å": {"r²SCAN+rVV10": 1.865, "rev-vdW-DF2": 1.883, "PBEsol": 1.873}, "force_constant_eV_per_Å2": 7.5}, {"assignment": "rock of CH₃ on Al", "at": "C99 C103", "share_percent": 66, "mixed_with": "Al–C stretch of CH₃ on Al (17%)", "modes": 1, "harmonic_per_cm": {"r²SCAN+rVV10": 624, "rev-vdW-DF2": 602, "PBEsol": 602}, "normal_intensity_km_per_mol": {"r²SCAN+rVV10": 1.2, "rev-vdW-DF2": 1.8, "PBEsol": 1.2}, "in_plane_intensity_km_per_mol": {"PBEsol": 12}}, {"assignment": "Ga–C stretch of CH₃ on Ga", "at": "C95", "modes": 1, "harmonic_per_cm": {"r²SCAN+rVV10": 588, "rev-vdW-DF2": 564, "PBEsol": 577}, "harmonic_with_D_per_cm": 538, "normal_intensity_km_per_mol": {"r²SCAN+rVV10": 5.9, "rev-vdW-DF2": 2.3, "PBEsol": 4.3}, "in_plane_intensity_km_per_mol": {"PBEsol": 15}, "bond_Å": {"r²SCAN+rVV10": 1.942, "rev-vdW-DF2": 1.953, "PBEsol": 1.938}, "force_constant_eV_per_Å2": 12.5}, {"assignment": "rock of CH₃ on Al", "at": "C99 C103", "share_percent": 40, "mixed_with": "Zn–O stretch of O on Al and three Zn (18%); Al–C stretch of CH₃ on Al (15%)", "modes": 1, "harmonic_per_cm": {"r²SCAN+rVV10": 585, "rev-vdW-DF2": 566, "PBEsol": 560}, "normal_intensity_km_per_mol": {"r²SCAN+rVV10": 1.8, "rev-vdW-DF2": 2.1, "PBEsol": 1.2}, "in_plane_intensity_km_per_mol": {"PBEsol": 24}}, {"assignment": "Al–C stretch of CH₃ on Al", "at": "C103", "share_percent": 77, "modes": 1, "harmonic_per_cm": {"r²SCAN+rVV10": 558, "rev-vdW-DF2": 546, "PBEsol": 545}, "normal_intensity_km_per_mol": {"r²SCAN+rVV10": 3.8, "rev-vdW-DF2": 3.1, "PBEsol": 2.3}, "in_plane_intensity_km_per_mol": {"PBEsol": 22}, "bond_Å": {"r²SCAN+rVV10": 1.998, "rev-vdW-DF2": 2.001, "PBEsol": 2.001}, "force_constant_eV_per_Å2": 9.4}, {"assignment": "Zn–O stretch of O on Al and three Zn", "at": "O61", "share_percent": 52, "mixed_with": "motion of the slab's own bonds (22%)", "coupling_percent": 4, "modes": 1, "harmonic_per_cm": {"r²SCAN+rVV10": 515, "rev-vdW-DF2": 504, "PBEsol": 503}, "normal_intensity_km_per_mol": {"r²SCAN+rVV10": 16, "rev-vdW-DF2": 11, "PBEsol": 9.3}, "in_plane_intensity_km_per_mol": {"PBEsol": 100}, "bond_Å": {"r²SCAN+rVV10": 1.98, "rev-vdW-DF2": 1.993, "PBEsol": 1.985}, "force_constant_eV_per_Å2": 6.8}], "strongest_left_out_for_their_coupling": ["antisymmetric Zn–O stretch of O on Al and three Zn", "Ga–O stretch of O on Al, Ga and Zn"], "agreement": "rev-vdW-DF2's wavenumbers lie a mean 2.9% below r²SCAN+rVV10's, and it agrees on the order of 52 of 52 pairs of bands 20 to 200 cm⁻¹ apart. PBEsol's wavenumbers lie a mean 3.2% below r²SCAN+rVV10's, and it agrees on the order of 52 of 52 pairs of bands 20 to 200 cm⁻¹ apart.", "positions_Å": "Zn60 3.90 8.58 13.11; O61 2.29 8.78 14.54; O66 4.87 8.86 15.00; O71 7.31 10.74 14.05; Zn73 0.58 8.07 14.68; Zn75 1.72 10.46 13.75; Ga81 8.35 6.62 15.14; Ga83 6.45 9.13 14.16; Al94 3.43 9.11 15.98; C95 7.33 6.66 16.79; H96 6.32 6.28 16.61; H97 7.24 7.68 17.18; H98 7.82 6.04 17.54; C99 3.06 7.77 17.35; H100 3.76 7.85 18.20; H101 3.15 6.75 16.97; H102 2.06 7.86 17.79; C103 3.13 11.05 16.36; H104 2.06 11.32 16.42; H105 3.58 11.36 17.31; H106 3.63 11.65 15.58"}, "after_the_step": {"moving_atoms": "AlGa₂Zn₄C₃H₉O₃", "modes_given": "32 of 66", "bands": [{"assignment": "antisymmetric C–H stretch of CH₃ on Ga", "at": "C95", "modes": 2, "harmonic_per_cm": {"r²SCAN+rVV10": 3123, "rev-vdW-DF2": 3042, "PBEsol": 3063}, "range_per_cm": [3114, 3135], "with_anharmonicity_per_cm": 2995, "harmonic_with_D_per_cm": 2311, "normal_intensity_km_per_mol": {"r²SCAN+rVV10": 1.4, "rev-vdW-DF2": 1.0, "PBEsol": 0.3}, "in_plane_intensity_km_per_mol": {"PBEsol": 0.7}, "bond_Å": {"r²SCAN+rVV10": 1.092, "rev-vdW-DF2": 1.1, "PBEsol": 1.101}, "force_constant_eV_per_Å2": 30.8}, {"assignment": "antisymmetric C–H stretch of CH₃ on two Zn", "at": "C99", "modes": 1, "harmonic_per_cm": {"r²SCAN+rVV10": 3099, "rev-vdW-DF2": 3025, "PBEsol": 3042}, "with_anharmonicity_per_cm": 2971, "harmonic_with_D_per_cm": 2292, "normal_intensity_km_per_mol": {"r²SCAN+rVV10": 0.5, "rev-vdW-DF2": 0.6, "PBEsol": 0.2}, "in_plane_intensity_km_per_mol": {"PBEsol": 0.4}, "bond_Å": {"r²SCAN+rVV10": 1.094, "rev-vdW-DF2": 1.101, "PBEsol": 1.103}, "force_constant_eV_per_Å2": 30.3}, {"assignment": "antisymmetric C–H stretch of CH₃ on Al", "at": "C103", "modes": 2, "harmonic_per_cm": {"r²SCAN+rVV10": 3088, "rev-vdW-DF2": 3011, "PBEsol": 3041}, "range_per_cm": [3073, 3094], "with_anharmonicity_per_cm": 2961, "harmonic_with_D_per_cm": 2282, "normal_intensity_km_per_mol": {"r²SCAN+rVV10": 2.9, "rev-vdW-DF2": 1.8, "PBEsol": 0.5}, "in_plane_intensity_km_per_mol": {"PBEsol": 11}, "bond_Å": {"r²SCAN+rVV10": 1.095, "rev-vdW-DF2": 1.103, "PBEsol": 1.104}, "force_constant_eV_per_Å2": 29.9}, {"assignment": "antisymmetric C–H stretch of CH₃ on two Zn", "at": "C99", "modes": 1, "harmonic_per_cm": {"r²SCAN+rVV10": 3031, "rev-vdW-DF2": 2953, "PBEsol": 2973}, "with_anharmonicity_per_cm": 2904, "harmonic_with_D_per_cm": 2236, "normal_intensity_km_per_mol": {"r²SCAN+rVV10": 0.0, "rev-vdW-DF2": 0.3, "PBEsol": 0.2}, "in_plane_intensity_km_per_mol": {"PBEsol": 7.3}, "bond_Å": {"r²SCAN+rVV10": 1.1, "rev-vdW-DF2": 1.107, "PBEsol": 1.109}, "force_constant_eV_per_Å2": 29.1}, {"assignment": "symmetric C–H stretch of CH₃ on Ga", "at": "C95", "modes": 1, "harmonic_per_cm": {"r²SCAN+rVV10": 3025, "rev-vdW-DF2": 2950, "PBEsol": 2962}, "with_anharmonicity_per_cm": 2897, "harmonic_with_D_per_cm": 2169, "normal_intensity_km_per_mol": {"r²SCAN+rVV10": 1.0, "rev-vdW-DF2": 1.2, "PBEsol": 1.1}, "in_plane_intensity_km_per_mol": {"PBEsol": 0.5}, "bond_Å": {"r²SCAN+rVV10": 1.092, "rev-vdW-DF2": 1.1, "PBEsol": 1.101}, "force_constant_eV_per_Å2": 30.6}, {"assignment": "symmetric C–H stretch of CH₃ on Al", "at": "C103", "modes": 1, "harmonic_per_cm": {"r²SCAN+rVV10": 2994, "rev-vdW-DF2": 2928, "PBEsol": 2945}, "with_anharmonicity_per_cm": 2866, "harmonic_with_D_per_cm": 2151, "normal_intensity_km_per_mol": {"r²SCAN+rVV10": 0.5, "rev-vdW-DF2": 0.7, "PBEsol": 0.5}, "in_plane_intensity_km_per_mol": {"PBEsol": 2.2}, "bond_Å": {"r²SCAN+rVV10": 1.096, "rev-vdW-DF2": 1.103, "PBEsol": 1.104}, "force_constant_eV_per_Å2": 29.7}, {"assignment": "symmetric C–H stretch of CH₃ on two Zn", "at": "C99", "modes": 1, "harmonic_per_cm": {"r²SCAN+rVV10": 2981, "rev-vdW-DF2": 2907, "PBEsol": 2909}, "with_anharmonicity_per_cm": 2854, "harmonic_with_D_per_cm": 2144, "normal_intensity_km_per_mol": {"r²SCAN+rVV10": 0.6, "rev-vdW-DF2": 0.3, "PBEsol": 0.0}, "in_plane_intensity_km_per_mol": {"PBEsol": 4.6}, "bond_Å": {"r²SCAN+rVV10": 1.098, "rev-vdW-DF2": 1.106, "PBEsol": 1.109}, "force_constant_eV_per_Å2": 29.3}, {"assignment": "antisymmetric deformation of CH₃ on Al", "at": "C103", "modes": 2, "harmonic_per_cm": {"r²SCAN+rVV10": 1448, "rev-vdW-DF2": 1401, "PBEsol": 1376}, "range_per_cm": [1436, 1449], "harmonic_with_D_per_cm": 1046, "normal_intensity_km_per_mol": {"r²SCAN+rVV10": 2.3, "rev-vdW-DF2": 1.2, "PBEsol": 2.4}, "in_plane_intensity_km_per_mol": {"PBEsol": 2.6}}, {"assignment": "antisymmetric deformation of CH₃ on two Zn", "at": "C99", "modes": 2, "harmonic_per_cm": {"r²SCAN+rVV10": 1443, "rev-vdW-DF2": 1404, "PBEsol": 1382}, "range_per_cm": [1431, 1444], "harmonic_with_D_per_cm": 1042, "normal_intensity_km_per_mol": {"r²SCAN+rVV10": 0.6, "rev-vdW-DF2": 0.2, "PBEsol": 0.4}, "in_plane_intensity_km_per_mol": {"PBEsol": 9.0}}, {"assignment": "antisymmetric deformation of CH₃ on Ga", "at": "C95", "modes": 2, "harmonic_per_cm": {"r²SCAN+rVV10": 1442, "rev-vdW-DF2": 1400, "PBEsol": 1380}, "range_per_cm": [1440, 1447], "harmonic_with_D_per_cm": 1041, "normal_intensity_km_per_mol": {"r²SCAN+rVV10": 2.0, "rev-vdW-DF2": 2.7, "PBEsol": 0.9}, "in_plane_intensity_km_per_mol": {"PBEsol": 1.6}}, {"assignment": "umbrella of CH₃ on Ga", "at": "C95", "share_percent": 63, "mixed_with": "umbrella of CH₃ on two Zn (36%)", "modes": 1, "harmonic_per_cm": {"r²SCAN+rVV10": 1223, "rev-vdW-DF2": 1191, "PBEsol": 1170}, "harmonic_with_D_per_cm": 951, "normal_intensity_km_per_mol": {"r²SCAN+rVV10": 5.5, "rev-vdW-DF2": 2.9, "PBEsol": 1.0}, "in_plane_intensity_km_per_mol": {"PBEsol": 0.9}}, {"assignment": "umbrella of CH₃ on two Zn", "at": "C99", "share_percent": 65, "mixed_with": "umbrella of CH₃ on Ga (34%)", "modes": 1, "harmonic_per_cm": {"r²SCAN+rVV10": 1222, "rev-vdW-DF2": 1190, "PBEsol": 1177}, "harmonic_with_D_per_cm": 921, "normal_intensity_km_per_mol": {"r²SCAN+rVV10": 2.1, "rev-vdW-DF2": 0.5, "PBEsol": 5.9}, "in_plane_intensity_km_per_mol": {"PBEsol": 1.9}}, {"assignment": "umbrella of CH₃ on Al", "at": "C103", "modes": 1, "harmonic_per_cm": {"r²SCAN+rVV10": 1204, "rev-vdW-DF2": 1175, "PBEsol": 1150}, "normal_intensity_km_per_mol": {"r²SCAN+rVV10": 6.0, "rev-vdW-DF2": 4.6, "PBEsol": 7.3}, "in_plane_intensity_km_per_mol": {"PBEsol": 2.4}}, {"assignment": "Al–O stretch of O on Al and Ga", "at": "O66", "share_percent": 71, "mixed_with": "Ga–O stretch of O on Al and Ga (23%)", "modes": 1, "harmonic_per_cm": {"r²SCAN+rVV10": 947, "rev-vdW-DF2": 913, "PBEsol": 922}, "normal_intensity_km_per_mol": {"r²SCAN+rVV10": 8.1, "rev-vdW-DF2": 8.9, "PBEsol": 9.0}, "in_plane_intensity_km_per_mol": {"PBEsol": 560}, "bond_Å": {"r²SCAN+rVV10": 1.69, "rev-vdW-DF2": 1.702, "PBEsol": 1.698}, "force_constant_eV_per_Å2": 24.4}, {"assignment": "Al–O stretch of O on Al and two Zn", "at": "O61", "share_percent": 77, "modes": 1, "harmonic_per_cm": {"r²SCAN+rVV10": 842, "rev-vdW-DF2": 808, "PBEsol": 819}, "harmonic_with_D_per_cm": 835, "normal_intensity_km_per_mol": {"r²SCAN+rVV10": 69, "rev-vdW-DF2": 64, "PBEsol": 67}, "in_plane_intensity_km_per_mol": {"PBEsol": 95}, "bond_Å": {"r²SCAN+rVV10": 1.721, "rev-vdW-DF2": 1.738, "PBEsol": 1.732}, "force_constant_eV_per_Å2": 20.5}, {"assignment": "rock of CH₃ on Ga", "at": "C95", "modes": 2, "harmonic_per_cm": {"r²SCAN+rVV10": 769, "rev-vdW-DF2": 750, "PBEsol": 744}, "range_per_cm": [749, 775], "harmonic_with_D_per_cm": 587, "normal_intensity_km_per_mol": {"r²SCAN+rVV10": 3.5, "rev-vdW-DF2": 2.2, "PBEsol": 2.0}, "in_plane_intensity_km_per_mol": {"PBEsol": 120}}, {"assignment": "rock of CH₃ on Al", "at": "C103", "share_percent": 65, "modes": 1, "harmonic_per_cm": {"r²SCAN+rVV10": 713, "rev-vdW-DF2": 690, "PBEsol": 682}, "normal_intensity_km_per_mol": {"r²SCAN+rVV10": 0.8, "rev-vdW-DF2": 0.9, "PBEsol": 1.7}, "in_plane_intensity_km_per_mol": {"PBEsol": 19}}, {"assignment": "rock of CH₃ on two Zn", "at": "C99", "modes": 1, "harmonic_per_cm": {"r²SCAN+rVV10": 690, "rev-vdW-DF2": 679, "PBEsol": 670}, "harmonic_with_D_per_cm": 524, "normal_intensity_km_per_mol": {"r²SCAN+rVV10": 0.9, "rev-vdW-DF2": 0.2, "PBEsol": 0.1}, "in_plane_intensity_km_per_mol": {"PBEsol": 140}}, {"assignment": "Al–C stretch of CH₃ on Al", "at": "C103", "share_percent": 35, "mixed_with": "motion of the slab's own bonds (45%)", "modes": 1, "harmonic_per_cm": {"r²SCAN+rVV10": 656, "rev-vdW-DF2": 625, "PBEsol": 633}, "normal_intensity_km_per_mol": {"r²SCAN+rVV10": 0.1, "rev-vdW-DF2": 3.6, "PBEsol": 0.8}, "in_plane_intensity_km_per_mol": {"PBEsol": 140}, "bond_Å": {"r²SCAN+rVV10": 1.936, "rev-vdW-DF2": 1.948, "PBEsol": 1.94}, "force_constant_eV_per_Å2": 12.8}, {"assignment": "rock of CH₃ on Al", "at": "C103", "share_percent": 69, "modes": 1, "harmonic_per_cm": {"r²SCAN+rVV10": 655, "rev-vdW-DF2": 636, "PBEsol": 639}, "normal_intensity_km_per_mol": {"r²SCAN+rVV10": 5.4, "rev-vdW-DF2": 0.3, "PBEsol": 7.4}, "in_plane_intensity_km_per_mol": {"PBEsol": 90}}, {"assignment": "Ga–C stretch of CH₃ on Ga", "at": "C95", "modes": 1, "harmonic_per_cm": {"r²SCAN+rVV10": 598, "rev-vdW-DF2": 574, "PBEsol": 589}, "harmonic_with_D_per_cm": 547, "normal_intensity_km_per_mol": {"r²SCAN+rVV10": 4.3, "rev-vdW-DF2": 3.3, "PBEsol": 4.7}, "in_plane_intensity_km_per_mol": {"PBEsol": 50}, "bond_Å": {"r²SCAN+rVV10": 1.934, "rev-vdW-DF2": 1.945, "PBEsol": 1.93}, "force_constant_eV_per_Å2": 13.0}, {"assignment": "rock of CH₃ on two Zn", "at": "C99", "share_percent": 48, "mixed_with": "motion of the slab's own bonds (48%)", "modes": 1, "harmonic_per_cm": {"r²SCAN+rVV10": 587, "rev-vdW-DF2": 592, "PBEsol": 586}, "normal_intensity_km_per_mol": {"r²SCAN+rVV10": 4.5, "rev-vdW-DF2": 1.6, "PBEsol": 0.1}, "in_plane_intensity_km_per_mol": {"PBEsol": 160}}, {"assignment": "Ga–O stretch of O on Al and Ga", "at": "O66", "share_percent": 48, "mixed_with": "Al–O stretch of O on Al and Ga (22%)", "modes": 1, "harmonic_per_cm": {"r²SCAN+rVV10": 535, "rev-vdW-DF2": 510, "PBEsol": 515}, "normal_intensity_km_per_mol": {"r²SCAN+rVV10": 4.3, "rev-vdW-DF2": 4.1, "PBEsol": 4.8}, "in_plane_intensity_km_per_mol": {"PBEsol": 85}, "bond_Å": {"r²SCAN+rVV10": 1.79, "rev-vdW-DF2": 1.801, "PBEsol": 1.789}, "force_constant_eV_per_Å2": 18.6}, {"assignment": "antisymmetric Zn–O stretch of O on Al and two Zn", "at": "O61", "modes": 1, "harmonic_per_cm": {"r²SCAN+rVV10": 492, "rev-vdW-DF2": 472, "PBEsol": 475}, "harmonic_with_D_per_cm": 469, "normal_intensity_km_per_mol": {"r²SCAN+rVV10": 2.2, "rev-vdW-DF2": 1.0, "PBEsol": 1.7}, "in_plane_intensity_km_per_mol": {"PBEsol": 190}, "bond_Å": {"r²SCAN+rVV10": 1.933, "rev-vdW-DF2": 1.943, "PBEsol": 1.933}, "force_constant_eV_per_Å2": 7.7}, {"assignment": "symmetric Zn–C stretch of CH₃ on two Zn", "at": "C99", "modes": 1, "harmonic_per_cm": {"r²SCAN+rVV10": 461, "rev-vdW-DF2": 455, "PBEsol": 458}, "harmonic_with_D_per_cm": 433, "normal_intensity_km_per_mol": {"r²SCAN+rVV10": 5.5, "rev-vdW-DF2": 2.9, "PBEsol": 4.1}, "in_plane_intensity_km_per_mol": {"PBEsol": 5.2}, "bond_Å": {"r²SCAN+rVV10": 2.067, "rev-vdW-DF2": 2.073, "PBEsol": 2.061}, "force_constant_eV_per_Å2": 5.4}, {"assignment": "symmetric Zn–O stretch of O on Al and two Zn", "at": "O61", "share_percent": 73, "coupling_percent": 5, "modes": 1, "harmonic_per_cm": {"r²SCAN+rVV10": 393, "rev-vdW-DF2": 372, "PBEsol": 373}, "harmonic_with_D_per_cm": 385, "normal_intensity_km_per_mol": {"r²SCAN+rVV10": 6.7, "rev-vdW-DF2": 5.5, "PBEsol": 4.9}, "in_plane_intensity_km_per_mol": {"PBEsol": 22}, "bond_Å": {"r²SCAN+rVV10": 1.934, "rev-vdW-DF2": 1.944, "PBEsol": 1.933}, "force_constant_eV_per_Å2": 7.7}], "agreement": "rev-vdW-DF2's wavenumbers lie a mean 2.9% below r²SCAN+rVV10's, and it agrees on the order of 66 of 66 pairs of bands 20 to 200 cm⁻¹ apart. PBEsol's wavenumbers lie a mean 2.9% below r²SCAN+rVV10's, and it agrees on the order of 66 of 66 pairs of bands 20 to 200 cm⁻¹ apart.", "positions_Å": "Zn60 3.98 8.67 12.98; O61 3.17 9.25 14.64; Zn62 9.31 11.04 14.78; O66 5.82 9.47 15.77; O71 7.71 10.71 13.73; Zn73 9.96 8.57 14.95; Zn75 1.80 10.33 13.80; Ga81 8.28 6.41 15.36; Ga83 6.84 9.21 14.32; Al94 4.19 9.91 15.85; C95 6.87 6.10 16.66; H96 6.04 5.57 16.19; H97 6.50 7.06 17.04; H98 7.24 5.50 17.49; C99 9.60 10.07 16.55; H100 8.67 9.70 17.00; H101 9.80 11.05 17.00; H102 10.43 9.47 16.94; C103 3.45 11.16 17.13; H104 3.65 10.88 18.17; H105 3.91 12.14 16.97; H106 2.36 11.28 17.04"}, "difference_spectrum": {"about": "r²SCAN+rVV10's harmonic spectrum of the moving groups alone, after the step less before, for a field along the normal, with Gaussian lines 20 cm⁻¹ wide at half height. These are its largest peaks above 1010 cm⁻¹ that come from the bands given, each as the km/mol of one line of the same height. A band that only shifts makes a loss beside a gain, though one of the two can be too low or too weak to be listed. Gases aren't included. Nor are any groups that were held, whose intensities can change by as much or more, as an adsorbate screens or turns them.", "peaks": [{"per_cm": 3096, "gain": 2.9, "mostly": "antisymmetric C–H stretch of CH₃ on Al"}, {"per_cm": 3069, "loss": 10, "mostly": "antisymmetric C–H stretch of CH₃ on Al"}, {"per_cm": 3028, "loss": 1.5, "mostly": "symmetric C–H stretch of CH₃ on Ga"}, {"per_cm": 2990, "loss": 2.7, "mostly": "symmetric C–H stretch of CH₃ on Al"}, {"per_cm": 2945, "loss": 4.4, "mostly": "symmetric C–H stretch of CH₃ on Al"}, {"per_cm": 1442, "loss": 2.0, "mostly": "antisymmetric deformation of CH₃ on Al"}, {"per_cm": 1225, "gain": 5.0, "mostly": "umbrella of CH₃ on Ga"}, {"per_cm": 1200, "gain": 3.3, "mostly": "umbrella of CH₃ on Al"}]}, "run_times": ["r²SCAN+rVV10 relaxation in VASP, after a rough warm-up in PBEsol, 2 runs (106 atoms): 2,030 to 2,247 s each on 32 vCPUs (AMD EPYC).", "r²SCAN+rVV10 force constants and dipole derivatives by finite differences in VASP, after a rough warm-up in PBEsol, 18 runs (106 atoms): 1,815 to 9,651 s each on 32 vCPUs (AMD EPYC, Intel Xeon).", "rev-vdW-DF2 relaxation in VASP, after a rough warm-up in PBEsol, 2 runs (106 atoms): 3,027 to 4,287 s each on 16 vCPUs (AMD EPYC).", "rev-vdW-DF2 force constants and dipole derivatives by finite differences in VASP, after a rough warm-up in PBEsol, 13 runs (106 atoms): 1,621 to 9,359 s each on 16 vCPUs (AMD EPYC, Intel Xeon).", "PBEsol relaxation in VASP, after a rough warm-up in PBEsol, 2 runs (106 atoms): 1,304 to 2,192 s each on 16 vCPUs (AMD EPYC).", "PBEsol force constants and dipole derivatives by finite differences in VASP, after a rough warm-up in PBEsol, 13 runs (106 atoms): 861 to 6,187 s each on 16 vCPUs (AMD EPYC, Intel Xeon).", "PBEsol Born charges by perturbation theory in VASP, after a rough warm-up in PBEsol, 2 runs (106 atoms): 4,918 to 5,407 s each on 16 vCPUs (AMD EPYC, Intel Xeon)."]}